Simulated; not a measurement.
{"formula": "Sc5HfAl3", "space_group": "P6_3/mcm", "property": "magnetic ground state among collinear orders", "method": {"name": "r²SCAN", "program": "dft", "known_error": "On metals with no moment on V to Ni or in an f shell in our tests, it told rightly whether a magnet has a net moment or is an antiferromagnet in 4 of 7, gave moments to 7 of 18 that have no magnetic order, and made weak magnets' moments several times too large. Its competing phases and elements may have used any of our builds. Put on one zero, their energies agreed within 0.13 meV per atom in nine of ten, but about one magnetic run in fifty ended in another state."}, "notes": ["The moments are spins alone, and a site's is that within a sphere whose radius is about 0.4 of its atom's shortest bond.", "A label such as Sc1 counts that element's sites, in the structure's order.", "The values with spin–orbit coupling rest on a further run, with no atom moved and the spins started along c. All the others leave it out.", "The polarisation is averaged over about 0.1 eV."], "caution": "Some of these results are doubtful; see the notes after them.", "values": {"magnetic_order": "ferrimagnetic", "kind_of_order_is_decided_in_this_method": false, "net_moment_μB_per_formula_unit": 0.94, "magnetisation_T": 0.058, "site_moments_μB": {"Sc1": 0.2, "Sc2": 0.07, "Hf": [0.33, -0.36]}, "spin_polarisation_at_fermi_level_percent": 37, "with_spin_orbit": {"sizes_of_spin_moments_μB": {"Sc": {"from": 0.07, "to": 0.2}, "Hf": 0.31}, "net_spin_moment_μB_per_formula_unit": 0.9}, "without_it_on_the_same_k_points": {"sizes_of_spin_moments_μB": {"Sc": {"from": 0.07, "to": 0.2}, "Hf": 0.32}, "net_spin_moment_μB_per_formula_unit": 0.9}, "list_of_orders": [{"order": "parallel spins (0.2 μB on Hf)", "energy_meV_per_magnetic_atom": 0}, {"order": "the ground state's order (spins opposed in all of the Hf–Hf pairs at 3.05 Å and half of the Hf–Sc1 pairs at 4.87 Å)", "energy_meV_per_magnetic_atom": 1.0}, {"order": "spins opposed in all of the Hf–Hf pairs at 3.05 Å (no moment on Sc)", "energy_meV_per_magnetic_atom": 3.7}]}, "structure": {"cell": {"a": 8.438, "c": 6.108}, "sites": [["Sc", "4d", "1/3", "2/3", 0], ["Sc", "6g", 0.3336, 0, 0.25], ["Hf", "2b", 0, 0, 0], ["Al", "6g", 0.6699, 0, 0.25]], "relaxed_in": "r²SCAN", "starting_structure": "a calculated one from the Alexandria database"}, "ground_state": {"method": "r²SCAN", "program": "dft", "energy_above_hull_meV_per_atom": 19}, "notes_on_the_results": {"notes": ["By their coarse meshes of k-points, the list's energies can be several meV off.", "The magnetic order is undecided, since the lowest states are too close to rank with confidence. One of them has a net moment of 1.9 μB per formula unit, and the values are for another. Spins are opposed in all of the Hf–Hf pairs at 3.05 Å and in none of the Sc1–Sc1 pairs at 3.05 Å. DFT often gives a metal weak moments that the real one lacks, so this one's may not be real.", "This is the lowest state found from 52 collinear starts. The list's distances and energies, per magnetic atom, are from rougher runs with fewer k-points, on the structure relaxed from parallel spins. With the two compared states relaxed and with the full k-points, this state lies 0.7 meV per magnetic atom below parallel spins. The list leaves out further states, from +10.2 up. The atoms that count as magnetic here are 2/5 of the Sc and all of the Hf."]}}